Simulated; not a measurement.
{"material": "amorphous SiO₂/largely crystalline HfO₂ with an oxide layer of Tm, at 3.6×10¹⁴ cations/cm²", "family": "thinner and thicker dipole layers between amorphous silica and largely crystalline hafnia", "design": {"dopant": "Tm", "codopant": null, "share": 50, "cations": 4}, "added_cations_1e14_per_cm2": {"Tm": 3.63}, "method": "Learned potentials made this structure. NEP89 quenched the two films, and PET-MAD relaxed them, and then, with every mass set to 25 u, melted the middle of the stack at 5000 K, held it at 3200 K for 4.5 ps, cooled it to 1400 K in 9 ps and then to 100 K, and relaxed it. r²SCAN in our DFT code at 500 eV (PAW, Γ point, dipole correction) then relaxed it for up to 12 steps, towards 0.12 eV/Å. Atoms tagged 0 stayed where the potentials put them, and those tagged 2 moved as one body. The undoped stacks' and crystalline oxides' values were calculated beforehand in our DFT code, with the same PAW files. A threshold shift is the vacuum step of a blank, which is the same stack with a layer of HfO₂, less this stack's. The learned potential is poor for open 4f shells, so it melted Lu in place of Tm, and only the DFT relaxation tells the two apart. There Tm is trivalent, with its 4f electrons held in the core, so their levels are left out of the gap. The blank's layer has as many cations as this one. What HSE06 adds to the blank is taken from a blank with eight. No cell was tested for whether bonds still join the silica to the hafnia.", "check_against_measurements": "At this dose the method failed its check. With La, Al and Y, mean shifts from the blank were 0.165 V off, where predicting no shift gives 0.166, though the three came out in the measured order. From the stack with no layer, which wasn't the check's zero, they were 0.05 V off. The measured values were interpolated or scaled from other doses, and the other elements and quantities are unchecked at this one. No measured shift was compared for Tm.", "limits": "There is no silicon channel, gate metal or fixed charge, and the layer was put at the interface by hand. The potentials have no explicit long-range electrostatics. PET-MAD's energies favour large dipoles more than r²SCAN's do, so it probably exaggerates differences between layers. The slab's free faces can set its gap. The melt's height is fixed by an assumed volume for each oxide, which the added thickness mostly repeats.", "note": "This is one small glass. Its step scatters from glass to glass by 0.6 to 1.2 V, depending on the layer, so only the mean of many is a prediction. A state's shares are as our DFT code divides it among the atoms, and another division would give other shares.", "caution": "Some of these results are doubtful; see the notes after them.", "zero_of_the_shifts": "The blank only adds HfO₂ to HfO₂, which should shift nothing, yet its vacuum step lies 0.21 ± 0.05 V from that of the stack with no layer, for an unknown cause. So the zero of these shifts is unsure by about that much, and those from the blank were mostly more negative than the measured ones. This layer's mean shift is negative from the blank and positive from the stack with no layer, so the calculation doesn't show which way it moves a threshold.", "threshold_shift_of_all_cells_V": {"mean": -0.012, "standard_error": 0.068, "cells": 128, "mean_from_the_stack_with_no_layer": 0.201}, "r2SCAN": {"vacuum_step_hafnia_less_silica_eV": -0.734, "slab_gap_eV": 4.047, "highest_filled_state_shares": {"O": 0.93, "Si": 0.0, "Hf": 0.05, "Tm": 0.02}, "lowest_empty_state_shares": {"O": 0.4, "Si": 0.0, "Hf": 0.6, "Tm": 0.01}, "threshold_shift_V": -0.516, "largest_force_left_eV_per_angstrom": 0.615, "dopants": {"Tm": {"effective_coordination_number": 5.81, "oxygen_bond_angstrom": 2.233, "share_of_its_oxygens_on_Si": 0.27, "share_of_its_oxygens_on_Hf": 0.82}}, "Si_O_Si_bridges": 46, "oxygens_on_one_Si": 5, "O_O_bonds": 0}, "structure_from_the_learned_potentials": {"cell_angstrom": [10.5, 10.5, 28.0], "elements": "O O Si O O O O O O Si Si Si Si O O Si O Si O O O Si Si O O Si O O Si O O O O Si O Si Si O O Si O O O O O O O O Si O O O Si O O O O Si Si Si Si O Si Si O O O O O Si O O Hf O O Hf O Hf Hf O O O Hf Hf O O Hf O Hf O Hf O O O Hf O Hf O O O O O Hf O O O O O O O O O O O O O O O O Hf O O Hf Hf O O O Hf O O Hf Hf O O O Hf O O Hf Hf O Hf Hf Hf Tm O Tm O O Tm O Tm O O", "tags": "1100100101001000111011101110101010011110011010010110010101100001001110102121212121212111222222121111122122221112111121111112112222112222122121221111111111", "positions_angstrom": [[9.808, 2.385, 12.559], [4.246, 8.365, 9.944], [0.344, 5.976, 6.268], [9.718, 9.804, 5.457], [3.778, 2.56, 10.533], [4.152, 6.838, 7.955], [7.251, 0.693, 5.341], [7.425, 5.461, 11.923], [0.529, 8.757, 7.575], [6.591, 9.932, 11.458], [0.458, 9.596, 8.947], [3.5, 6.407, 6.528], [3.358, 5.592, 13.203], [6.832, 5.11, 6.818], [0.654, 3.058, 8.0], [5.507, 4.121, 6.686], [6.709, 10.268, 9.862], [9.35, 8.703, 11.215], [7.871, 5.572, 9.218], [6.113, 8.684, 7.96], [2.996, 9.056, 12.172], [4.551, 3.756, 9.67], [8.468, 5.721, 10.718], [4.323, 5.068, 6.071], [7.159, 9.791, 14.41], [1.546, 9.492, 11.636], [2.447, 4.49, 12.292], [5.189, 3.599, 8.194], [0.465, 2.096, 9.255], [5.562, 2.706, 5.814], [8.972, 7.187, 10.969], [8.28, 10.356, 7.544], [6.081, 0.659, 12.375], [6.818, 10.139, 8.227], [4.544, 0.043, 5.424], [0.318, 1.262, 13.26], [2.572, 3.678, 10.884], [5.662, 8.68, 11.957], [9.588, 9.326, 9.746], [5.759, 1.071, 5.978], [3.595, 9.379, 7.575], [3.918, 6.649, 12.072], [5.584, 4.254, 10.805], [9.48, 6.137, 7.198], [1.25, 2.813, 10.498], [8.721, 3.647, 7.548], [3.735, 7.748, 5.566], [1.642, 9.319, 10.018], [0.486, 8.895, 5.941], [9.484, 2.058, 9.9], [9.627, 4.575, 10.909], [1.92, 6.02, 6.746], [4.563, 8.34, 8.379], [7.659, 2.857, 11.398], [1.916, 9.595, 5.496], [3.18, 4.693, 9.719], [0.292, 7.362, 5.372], [4.19, 8.131, 11.531], [6.649, 4.045, 11.983], [8.717, 0.44, 6.073], [3.476, 9.358, 5.947], [0.119, 4.393, 5.789], [10.071, 3.192, 6.783], [9.255, 3.021, 11.156], [9.642, 1.796, 6.071], [0.574, 0.648, 8.571], [0.217, 8.663, 12.091], [1.146, 0.496, 12.094], [3.165, 10.157, 15.036], [8.234, 5.179, 7.685], [8.166, 9.594, 11.881], [5.866, 0.78, 7.574], [6.65, 5.837, 21.133], [6.632, 3.477, 13.491], [4.901, 6.951, 20.842], [3.031, 6.574, 16.51], [6.648, 4.464, 22.605], [4.666, 4.302, 18.563], [1.402, 3.174, 22.233], [8.394, 2.762, 17.326], [3.151, 4.465, 22.604], [6.629, 8.263, 18.908], [8.401, 8.424, 22.228], [2.345, 1.253, 15.742], [1.403, 9.679, 20.646], [3.146, 10.276, 18.853], [10.138, 1.677, 17.563], [1.319, 1.963, 14.247], [3.149, 5.837, 21.13], [3.15, 9.714, 22.605], [10.151, 0.591, 21.129], [10.15, 4.467, 22.605], [3.151, 2.024, 22.659], [6.651, 7.274, 22.657], [1.287, 9.465, 18.441], [1.402, 4.428, 20.649], [8.587, 4.422, 18.534], [10.193, 5.599, 18.971], [2.758, 6.371, 14.501], [5.7, 3.046, 17.322], [9.995, 7.859, 15.095], [8.399, 4.429, 20.65], [8.401, 3.173, 22.232], [10.051, 8.323, 18.555], [10.151, 2.026, 22.657], [3.15, 7.273, 22.655], [4.901, 1.702, 20.842], [10.151, 7.277, 22.656], [1.261, 2.677, 16.959], [6.642, 1.793, 15.2], [10.244, 3.102, 18.961], [8.399, 9.678, 20.645], [6.699, 0.396, 18.983], [10.134, 0.331, 19.06], [3.179, 3.077, 18.7], [1.803, 7.967, 17.256], [8.4, 6.953, 20.841], [3.173, 5.681, 18.861], [6.624, 5.314, 18.959], [5.367, 3.594, 15.206], [8.023, 8.259, 16.81], [4.061, 2.179, 15.134], [6.82, 1.427, 17.195], [6.65, 0.588, 21.132], [1.427, 5.387, 16.852], [8.381, 5.59, 16.954], [10.15, 9.717, 22.598], [1.402, 8.424, 22.229], [4.9, 9.675, 20.648], [1.402, 1.705, 20.842], [8.341, 9.336, 18.56], [1.48, 4.156, 18.474], [4.902, 4.426, 20.647], [6.651, 2.024, 22.658], [6.651, 9.715, 22.604], [4.901, 8.421, 22.231], [8.604, 0.229, 16.93], [8.4, 1.705, 20.841], [3.15, 0.588, 21.133], [8.85, 9.371, 15.287], [1.4, 6.954, 20.84], [4.965, 9.437, 18.433], [10.15, 5.839, 21.133], [4.902, 3.173, 22.231], [6.544, 6.786, 17.327], [4.574, 7.844, 17.257], [7.734, 1.432, 13.433], [4.575, 4.743, 13.795], [5.411, 10.494, 16.785], [10.213, 6.842, 16.937], [0.923, 0.133, 16.83], [5.138, 0.12, 14.623], [9.677, 0.444, 14.088], [4.782, 5.245, 16.578]]}, "structure_after_r2SCAN": {"cell_angstrom": [10.5, 10.5, 28.0], "elements": "O O Si O O O O O O Si Si Si Si O O Si O Si O O O Si Si O O Si O O Si O O O O Si O Si Si O O Si O O O O O O O O Si O O O Si O O O O Si Si Si Si O Si Si O O O O O Si O O Hf O O Hf O Hf Hf O O O Hf Hf O O Hf O Hf O Hf O O O Hf O Hf O O O O O Hf O O O O O O O O O O O O O O O O Hf O O Hf Hf O O O Hf O O Hf Hf O O O Hf O O Hf Hf O Hf Hf Hf Tm O Tm O O Tm O Tm O O", "tags": "1100100101001000111011101110101010011110011010010110010101100001001110102121212121212111222222121111122122221112111121111112112222112222122121221111111111", "positions_angstrom": [[9.94, 2.32, 12.484], [4.316, 8.359, 9.951], [0.344, 5.976, 6.268], [9.718, 9.804, 5.457], [3.907, 2.448, 10.492], [4.152, 6.838, 7.955], [7.251, 0.693, 5.341], [7.408, 5.49, 12.0], [0.529, 8.757, 7.575], [6.607, 9.952, 11.449], [0.458, 9.596, 8.947], [3.5, 6.407, 6.528], [3.792, 5.326, 13.055], [6.832, 5.11, 6.818], [0.654, 3.058, 8.0], [5.507, 4.121, 6.686], [6.694, 10.268, 9.858], [9.34, 8.69, 11.176], [7.861, 5.556, 9.22], [6.113, 8.684, 7.96], [2.959, 8.818, 12.149], [4.685, 3.711, 9.717], [8.4, 5.707, 10.749], [4.323, 5.068, 6.071], [7.441, 9.529, 14.316], [1.566, 9.366, 11.581], [2.709, 4.289, 12.314], [5.189, 3.599, 8.194], [0.473, 2.098, 9.258], [5.562, 2.706, 5.814], [8.875, 7.204, 10.935], [8.28, 10.356, 7.544], [6.184, 0.672, 12.407], [6.818, 10.139, 8.227], [4.544, 0.043, 5.424], [0.499, 1.22, 13.146], [2.701, 3.532, 10.864], [5.652, 8.739, 12.019], [9.579, 9.335, 9.722], [5.759, 1.071, 5.978], [3.595, 9.379, 7.575], [4.158, 6.522, 11.99], [5.728, 4.163, 10.835], [9.48, 6.137, 7.198], [1.342, 2.752, 10.474], [8.721, 3.647, 7.548], [3.735, 7.748, 5.566], [1.646, 9.208, 9.967], [0.486, 8.895, 5.941], [9.493, 2.105, 9.9], [9.601, 4.592, 10.931], [1.92, 6.02, 6.746], [4.563, 8.34, 8.379], [7.665, 2.856, 11.501], [1.916, 9.595, 5.496], [3.285, 4.617, 9.766], [0.292, 7.362, 5.372], [4.25, 8.05, 11.522], [6.617, 4.077, 12.238], [8.717, 0.44, 6.073], [3.476, 9.358, 5.947], [0.119, 4.393, 5.789], [10.071, 3.192, 6.783], [9.228, 3.038, 11.178], [9.642, 1.796, 6.071], [0.574, 0.648, 8.571], [0.192, 8.623, 12.063], [1.253, 0.408, 11.965], [3.389, 10.051, 14.835], [8.234, 5.179, 7.685], [8.197, 9.648, 11.831], [5.866, 0.78, 7.574], [7.041, 5.452, 21.008], [7.222, 3.449, 13.713], [5.292, 6.565, 20.718], [3.445, 6.257, 16.521], [7.039, 4.079, 22.481], [5.044, 3.956, 18.451], [1.793, 2.788, 22.109], [8.719, 2.445, 17.241], [3.543, 4.079, 22.479], [7.048, 7.935, 18.788], [8.792, 8.038, 22.104], [2.598, 1.153, 15.519], [1.794, 9.294, 20.522], [3.545, 9.946, 18.786], [10.474, 1.383, 17.466], [1.582, 1.926, 14.04], [3.54, 5.452, 21.006], [3.541, 9.329, 22.48], [10.542, 0.205, 21.004], [10.542, 4.082, 22.481], [3.542, 1.638, 22.535], [7.042, 6.888, 22.533], [1.689, 9.192, 18.291], [1.793, 4.043, 20.525], [8.962, 4.109, 18.412], [10.586, 5.26, 18.844], [3.399, 5.921, 14.499], [6.078, 2.712, 17.245], [10.391, 7.681, 14.943], [8.79, 4.043, 20.526], [8.792, 2.788, 22.108], [10.461, 8.009, 18.379], [10.542, 1.64, 22.533], [3.541, 6.888, 22.531], [5.292, 1.317, 20.718], [10.542, 6.891, 22.532], [1.479, 2.49, 16.763], [6.851, 1.503, 15.118], [10.612, 2.761, 18.876], [8.79, 9.293, 20.52], [7.078, 0.052, 18.856], [10.499, -0.013, 18.93], [3.521, 2.765, 18.483], [2.216, 7.715, 17.088], [8.791, 6.568, 20.717], [3.574, 5.369, 18.69], [7.018, 4.976, 18.842], [5.763, 3.344, 15.18], [8.41, 7.97, 16.648], [4.317, 2.091, 15.012], [7.168, 1.076, 17.076], [7.041, 0.202, 21.008], [1.791, 5.125, 16.735], [8.782, 5.284, 16.834], [10.541, 9.331, 22.474], [1.793, 8.038, 22.105], [5.291, 9.29, 20.524], [1.793, 1.32, 20.718], [8.754, 9.006, 18.427], [1.807, 3.854, 18.325], [5.293, 4.041, 20.523], [7.042, 1.638, 22.534], [7.042, 9.329, 22.48], [5.292, 8.036, 22.107], [8.967, -0.068, 16.799], [8.791, 1.319, 20.717], [3.541, 0.202, 21.009], [9.168, 9.137, 15.122], [1.791, 6.568, 20.716], [5.362, 9.122, 18.341], [10.541, 5.454, 21.009], [5.293, 2.787, 22.106], [6.959, 6.48, 17.21], [4.98, 7.531, 17.175], [7.986, 1.334, 13.359], [5.188, 4.437, 13.284], [5.704, 10.205, 16.687], [10.589, 6.573, 16.74], [1.355, -0.06, 16.74], [5.406, -0.152, 14.513], [9.926, 0.368, 14.035], [5.237, 4.939, 16.465]]}, "notes_on_the_results": {"known_limit": "Where our DFT code holds a lanthanide's 4f shell in the core, it uses pslibrary's PAW files with an added f projector. That projector was set by agreement with VASP, so a repeat in VASP isn't wholly independent. "}, "run_times": ["melt and quench of 2 cells with the learned potential PET-MAD, 64 runs (154 atoms): 1,906 to 5,126 s each on 4 vCPUs (AMD EPYC, Intel Xeon).", "r²SCAN relaxation in our DFT code, 128 runs (154 atoms): 114 to 823 s each on 16 vCPUs (AMD EPYC, Intel Xeon).", "HSE06 single point in our DFT code, 4 runs (154 atoms): 477 to 564 s each on 16 vCPUs (AMD EPYC)."]}